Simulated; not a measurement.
{"formula": "Sr2MgHfS5", "space_group": "Cmc2_1", "property": "band gap", "method": {"name": "HSE06, without phonons or spin–orbit coupling, but for the values that name the coupling", "program": "dft", "known_error": "In our tests on 150 semiconductors to which it gave 1 to 4 eV, HSE06 missed the measured gap by 0.3 eV on average, and was up to about 1 eV too narrow in ionic ones."}, "notes": ["The change that spin–orbit coupling makes to the gap is from HSE06 made self-consistent with it.", "Coordinates of k are in the reciprocal axes of the conventional cell."], "values": {"band_gap_eV": 2.27, "gap_type": "indirect", "valence_top_at": "Γ", "conduction_bottom_at": "zone-boundary point k = (0, 1, 0)", "least_direct_gap_eV": 2.36, "least_direct_gap_at": "Γ", "band_gap_with_spin_orbit_eV": 2.26, "least_direct_gap_with_spin_orbit_eV": 2.35}, "structure": {"cell": {"a": 3.923, "b": 16.845, "c": 12.875}, "sites": [["Sr", "4a", 0, 0.0937, 0], ["Sr", "4a", 0, 0.1306, 0.361], ["Mg", "4a", 0, 0.4461, 0.2183], ["Hf", "4a", 0, 0.2198, 0.6417], ["S", "4a", 0, 0.0684, 0.6105], ["S", "4a", 0, 0.2722, 0.0058], ["S", "4a", 0, 0.2992, 0.271], ["S", "4a", 0, 0.3656, 0.6694], ["S", "4a", 0, 0.4988, 0.8873]], "relaxed_in": "r²SCAN", "starting_structure": "a calculated one from the Alexandria database"}, "ground_state": {"method": "r²SCAN", "program": "dft", "energy_above_hull_meV_per_atom": 41, "band_gap_eV": 1.73, "band_gap_with_spin_orbit_eV": 1.72, "magnetic_order": "none"}, "run_times": {"this_property": ["HSE06 single point with band energies, 2 runs (18 atoms): 30 s (10 k-points, bands at 1 k-point) and 62 s (24 k-points, bands at 3 k-points) on 16 vCPUs (AMD EPYC).", "HSE06+SOC single point with band energies (18 atoms, 10 k-points, bands at 1 k-point): 1.9 min on 32 vCPUs (AMD EPYC).", "Together these used 87 vCPU-minutes."]}}